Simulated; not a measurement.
{"material": "amorphous Si₅₃Mg₄₇ oxynitride with 41% N", "nominal_atomic_percent": {"Mg": 20.71, "N": 22.94, "O": 33.01, "Si": 23.35}, "how_its_cells_were_made": "The learned potential PET-MAD-S 1.6 cooled 6 melts of about 101 atoms (starting temperature 3500 to 4100 K) at 77 to 90 K/ps, with its pressure corrected to DFT's, to 45% of their starting temperature, and then to 300 K in a few ps. VASP, in r²SCAN+rVV10 without spin, then relaxed each glass's atoms and volume at 0 K. Springs kept the hot anions from pairing. So fast a quench leaves more disorder than a real glass has, and the composition may really crystallise or unmix.", "cells": 6, "density": {"method": "The volume that VASP's r²SCAN+rVV10 gave after the learned potential's quench.", "known_error": "It was 4% from the measured density (root mean square) in 45 oxide glasses and dense films.", "g_per_cm3": 2.9}, "thermal_conductivity": {"method": "Calculated by the harmonic theory of Allen and Feldman, in r²SCAN+rVV10 without spin, by our plane-wave PAW DFT code. That relaxed each cell's atoms again at its volume, to 0.003 eV/Å, and found its force constants by perturbation theory, at 500 eV and Γ. They were interpolated to 4×4×4 wavevectors, with the long-ranged forces of the Born charges. A mode's diffusivity sums its couplings to the others by the heat flux, and we gave that sum's delta function a Gaussian's standard deviation of 1.4 to 1.5 meV, which is four spacings of the lower half of the modes. The modes have Bose–Einstein statistics, and the structure is frozen at every temperature. Anharmonicity, the long free paths of sound waves, any electrons' heat and a film's interfaces are left out.", "known_error": "It usually reads low, and it failed its check on films. For about 55 bulk oxide glasses at room temperature, it gave a median 0.8 of the measured value, and 0.65 to 1.1 for eight in ten. About a quarter of those were measured as diffusivities, which we multiplied by our own heat capacities. For 19 oxide and nitride films the median was 0.8 too, but that range was 0.5 to 1.6, and it predicted the changes between one laboratory's films no better than assuming none. In–Zn and In–Ga–Zn oxides read 0.45 to 0.75, and no oxide of Hf or Zr could be checked. Other temperatures are nearly unchecked, and the cold values can be much lower still, as Si₃N₄'s was at 100 K.", "numerical_tests": "In tests on three to fourteen oxide cells each, other k-points, a higher cutoff or HSE06 moved the value at 300 K by under 2%. Twice the atoms moved Al₂O₃'s by 2%, and SiO₂'s by −1 ± 8%. VASP's force constants, with our own sum, agreed within 3% in two cells.", "cautions": ["Some of these results are doubtful; see the notes after them."], "at_300_k_w_per_m_k": 1.2, "its_standard_error_over_the_cells": 0.02, "by_cell_at_300_k_w_per_m_k": {"1": 1.2, "2": 1.16, "3": 1.28, "4": 1.22, "5": 1.2, "6": 1.12}, "thermal_diffusivity_at_300_k_mm2_per_s": 0.524, "by_temperature_w_per_m_k": {"100 K": 0.515, "150 K": 0.78, "200 K": 0.968, "250 K": 1.1, "300 K": 1.2, "400 K": 1.32, "500 K": 1.39, "600 K": 1.44}, "notes_on_the_results": {"cautions": ["In cell 3, some interpolated modes away from Γ are imaginary, and are left out.", "In cell 3, halving or doubling the Gaussian changes the value at 100 K by 11%."]}}, "minimum_thermal_conductivity": {"method": "Cahill and Pohl's formula, for comparison, with the speeds of sound from Voigt's averages of VASP's r²SCAN+rVV10 elastic constants. For those a learned potential proposed how the ions follow a strain.", "known_error": "For about 75 oxides and nitrides, the value at 300 K was a median 1.0 times the measured one, and 0.7 to 1.6 for eight in ten. Such cells' Young's moduli average about a fifth under the measured ones, so the speeds are probably a tenth low.", "longitudinal_and_transverse_speeds_km_per_s": [7.97, 4.47], "at_300_k_w_per_m_k": 1.4, "at_high_temperature_w_per_m_k": 1.8}, "thermodynamics": {"method": "Our harmonic sums over the same r²SCAN+rVV10 modes of our DFT code, at constant volume.", "known_error": "They weren't checked against measurements. They leave out anharmonicity, expansion, the glass transition and the configurational entropy.", "heat_capacity_j_per_g_k": {"100 K": 0.243, "150 K": 0.419, "200 K": 0.568, "250 K": 0.69, "300 K": 0.788, "400 K": 0.927, "500 K": 1.02, "600 K": 1.07}, "vibrational_entropy_at_300_k_j_per_k_and_mole_of_atoms": 13.6, "zero_point_energy_mev_per_atom": 94.1}, "vibrations": {"method": "Our sums over the same harmonic r²SCAN+rVV10 modes and Allen–Feldman diffusivities of our DFT code, with the cells pooled. A participation ratio is 1 where all atoms share a mode's energy equally.", "known_error": "They weren't checked against measurements. In four cells of various glasses, VASP's wavenumbers agreed within about 5 cm⁻¹ (root mean square). So small a cell describes the lowest band poorly, and overstates a localised mode's participation ratio.", "columns": ["per cent of the modes", "their mean diffusivity in mm²/s", "per cent of the conductivity at 300 K", "their mean participation ratio at Γ", "per cent of the infrared intensity at Γ, by the Born charges of every cell"], "by_wavenumber_per_cm": {"0 to 100": [2.7, 1.275, 10.3, 0.29, 0.4], "100 to 200": [11.3, 0.754, 24.6, 0.42, 2.2], "200 to 300": [15.3, 0.611, 25.0, 0.42, 4.6], "300 to 400": [14.4, 0.517, 17.9, 0.46, 6.7], "400 to 500": [13.2, 0.409, 11.3, 0.47, 10.1], "500 to 600": [10.3, 0.309, 5.6, 0.38, 10.1], "600 to 700": [6.6, 0.18, 1.7, 0.26, 5.9], "700 to 800": [5.7, 0.16, 1.0, 0.2, 10.7], "800 to 900": [6.7, 0.18, 1.1, 0.18, 18.2], "900 to 1000": [6.9, 0.214, 1.0, 0.17, 17.8], "1000 to 1100": [4.8, 0.232, 0.6, 0.12, 9.2], "1100 to 1200": [1.9, 0.149, 0.1, 0.05, 3.3], "1200 to 1300": [0.2, 0.085, 0.0, 0.03, 0.8]}}, "dielectric_response": {"method": "Perturbation theory in r²SCAN+rVV10 by our DFT code, on a shifted 2×2×2 mesh, with the ions' part from the harmonic modes at Γ. One soft mode can dominate that part in a cell, so these are medians over every cell.", "known_error": "These weren't themselves checked against measurements. In 356 oxide cells both constants were a median 2% above those of a method in VASP, whose static constant erred by about 25% against measured oxides. That one was 1.6 to 1.8 times too high for five of nine films with much La or Zr, and only 0.4 to 0.6 of the four highest measured constants, those of Nb₂O₅, SrTa₂O₆, LaLuO₃ and a bismuth borate.", "electronic_dielectric_constant": 3.17, "static_dielectric_constant": 8.85, "mean_born_charges_e": {"Mg": 2.05, "N": -2.22, "O": -1.89, "Si": 3.03}}, "run_times": ["r²SCAN+rVV10 relaxation, perturbation theory with a field and Allen–Feldman sums in our DFT code, 6 runs (98 to 104 atoms): 304 to 518 s each on 16 vCPUs (AMD EPYC)."]}